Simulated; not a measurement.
{"material": "amorphous SiO₂/largely crystalline HfO₂ with an oxide layer of 50% Pr and 50% Ti, at 3.6×10¹⁴ cations/cm²", "family": "thinner and thicker dipole layers between amorphous silica and largely crystalline hafnia", "design": {"dopant": "Pr", "codopant": "Ti", "share": 50, "cations": 4}, "added_cations_1e14_per_cm2": {"Pr": 1.81, "Ti": 1.81}, "method": "Learned potentials made this structure. NEP89 quenched the two films, and PET-MAD relaxed them, and then, with every mass set to 25 u, melted the middle of the stack at 5000 K, held it at 3200 K for 4.5 ps, cooled it to 1400 K in 9 ps and then to 100 K, and relaxed it. r²SCAN in our DFT code at 500 eV (PAW, Γ point, dipole correction) then relaxed it for up to 12 steps, towards 0.12 eV/Å. Atoms tagged 0 stayed where the potentials put them, and those tagged 2 moved as one body. The undoped stacks' and crystalline oxides' values were calculated beforehand in our DFT code, with the same PAW files. A threshold shift is the vacuum step of a blank, which is the same stack with a layer of HfO₂, less this stack's. The learned potential is poor for open 4f shells, so it melted La in place of Pr, and only the DFT relaxation tells the two apart. There Pr is trivalent, with its 4f electrons held in the core, so their levels are left out of the gap. The blank's layer has as many cations as this one. What HSE06 adds to the blank is taken from a blank with eight. No cell was tested for whether bonds still join the silica to the hafnia.", "check_against_measurements": "At this dose the method failed its check. With La, Al and Y, mean shifts from the blank were 0.165 V off, where predicting no shift gives 0.166, though the three came out in the measured order. From the stack with no layer, which wasn't the check's zero, they were 0.05 V off. The measured values were interpolated or scaled from other doses, and the other elements and quantities are unchecked at this one. No measured shift was compared for Pr. Measured with Ti alone, in other stacks: about +0.25 V for 1 nm of its oxide (Maeng et al., Applied Physics Letters 96, 082905, 2010).", "limits": "There is no silicon channel, gate metal or fixed charge, and the layer was put at the interface by hand. The potentials have no explicit long-range electrostatics. PET-MAD's energies favour large dipoles more than r²SCAN's do, so it probably exaggerates differences between layers. The slab's free faces can set its gap. The melt's height is fixed by an assumed volume for each oxide, which the added thickness mostly repeats.", "note": "This is one small glass. Its step scatters from glass to glass by 0.6 to 1.2 V, depending on the layer, so only the mean of many is a prediction. A state's shares are as our DFT code divides it among the atoms, and another division would give other shares.", "caution": "Some of these results are doubtful; see the notes after them.", "zero_of_the_shifts": "The blank only adds HfO₂ to HfO₂, which should shift nothing, yet its vacuum step lies 0.21 ± 0.05 V from that of the stack with no layer, for an unknown cause. So the zero of these shifts is unsure by about that much, and those from the blank were mostly more negative than the measured ones.", "threshold_shift_of_all_cells_V": {"mean": -0.266, "standard_error": 0.067, "cells": 128, "mean_from_the_stack_with_no_layer": -0.053}, "r2SCAN": {"vacuum_step_hafnia_less_silica_eV": -2.072, "slab_gap_eV": 3.386, "highest_filled_state_shares": {"O": 0.95, "Si": 0.03, "Hf": 0.0, "Ti": 0.01, "Pr": 0.0}, "lowest_empty_state_shares": {"O": 0.21, "Si": 0.02, "Hf": 0.0, "Ti": 0.76, "Pr": 0.01}, "threshold_shift_V": 0.698, "largest_force_left_eV_per_angstrom": 0.107, "dopants": {"Pr": {"effective_coordination_number": 4.96, "oxygen_bond_angstrom": 2.361, "share_of_its_oxygens_on_Si": 0.73, "share_of_its_oxygens_on_Hf": 0.36}, "Ti": {"effective_coordination_number": 4.1, "oxygen_bond_angstrom": 1.872, "share_of_its_oxygens_on_Si": 0.9, "share_of_its_oxygens_on_Hf": 0.1}}, "Si_O_Si_bridges": 39, "oxygens_on_one_Si": 18, "O_O_bonds": 0}, "structure_from_the_learned_potentials": {"cell_angstrom": [10.5, 10.5, 28.0], "elements": "O O O O Si O Si O O O O O Si O O Si Si Si O Si Si O O O Si O Si O O Si O O O Si O O O O O Si Si O O Si O O O O O Si Si O O O O O O Si Si O Si O O O Si Si O O Si O O Si O Hf Hf O O O O O O O O O O O O Hf O O Hf Hf O O O Hf Hf O O Hf O Hf Hf O Hf Hf Hf Hf O O Hf O Hf O O O O O O O O O O Hf O O O O Hf Hf Hf Hf O O O O Hf O Hf O O Hf O O O Ti Ti O Pr Pr O O O O O", "tags": "01001111001000010100011011110001001000001110110010001011111100011010110121211222221112211222122211121112112111222212111121112122211212222221211111111111111", "positions_angstrom": [[7.958, 3.794, 7.782], [6.087, 8.75, 10.274], [5.118, 6.359, 5.482], [9.864, 5.05, 6.231], [2.872, 9.835, 9.614], [0.937, 2.881, 10.042], [4.54, 4.419, 10.259], [6.577, 0.08, 12.219], [9.252, 0.925, 7.933], [0.346, 1.408, 5.8], [7.747, 2.476, 12.269], [6.62, 9.999, 7.796], [1.799, 3.466, 8.744], [5.679, 4.941, 7.57], [5.818, 0.955, 5.622], [10.077, 7.04, 12.371], [1.825, 1.175, 6.478], [6.039, 9.127, 11.882], [1.164, 7.209, 6.688], [4.845, 2.131, 6.173], [5.746, 4.946, 5.938], [5.978, 3.7, 9.818], [8.061, 0.682, 10.263], [1.703, 10.051, 6.483], [1.091, 1.312, 10.56], [3.665, 0.871, 13.077], [1.852, 5.746, 14.066], [6.107, 5.168, 12.858], [5.318, 7.782, 7.811], [0.31, 5.913, 7.262], [3.46, 8.271, 6.137], [4.057, 3.923, 11.74], [8.858, 8.914, 8.962], [5.643, 9.071, 8.744], [2.801, 9.293, 11.129], [2.117, 8.838, 8.562], [7.311, 4.863, 5.473], [4.976, 3.59, 5.421], [1.847, 2.175, 7.766], [2.095, 8.552, 6.963], [9.187, 7.405, 9.52], [8.974, 7.088, 16.461], [0.053, 0.205, 9.972], [9.296, 1.217, 6.303], [8.744, 6.073, 12.477], [3.291, 4.004, 9.28], [4.357, 10.012, 9.062], [9.771, 6.56, 8.288], [7.833, 6.612, 9.957], [6.4, 3.652, 8.254], [5.002, 7.804, 6.211], [8.697, 2.614, 5.727], [10.21, 7.432, 10.781], [8.28, 0.032, 5.754], [1.138, 0.973, 12.137], [0.846, 6.068, 12.85], [5.093, 5.955, 10.532], [9.127, 0.012, 9.256], [7.931, 0.941, 11.882], [2.235, 9.266, 13.688], [6.719, 10.214, 6.158], [3.318, 1.574, 5.9], [5.481, 2.404, 7.683], [6.825, 7.834, 12.425], [7.375, 7.439, 16.604], [8.514, 4.124, 6.285], [2.463, 0.875, 9.816], [6.064, 8.851, 5.534], [4.592, 4.598, 13.11], [4.648, 8.989, 12.748], [1.253, 4.799, 7.995], [3.227, 9.871, 12.603], [6.242, 2.32, 20.755], [3.339, 9.151, 18.428], [7.707, 2.317, 22.148], [4.95, 0.558, 18.882], [4.905, 4.107, 18.938], [0.989, 5.82, 20.758], [0.99, 9.324, 20.755], [0.992, 2.323, 20.765], [8.965, 9.333, 20.557], [3.753, 7.574, 22.514], [4.53, 5.659, 16.717], [7.793, 0.812, 18.004], [10.108, 9.43, 16.905], [6.56, 4.066, 22.577], [3.716, 9.334, 20.558], [6.095, 4.363, 17.076], [4.625, 9.271, 16.955], [3.752, 4.072, 22.524], [5.129, 7.568, 21.048], [7.712, 5.817, 22.146], [1.804, 6.882, 15.248], [1.315, 7.573, 22.567], [8.968, 2.321, 20.566], [5.123, 0.57, 21.047], [4.092, 1.718, 14.803], [1.483, 4.314, 14.742], [2.171, 7.293, 18.229], [10.374, 0.573, 21.05], [2.064, 9.211, 16.707], [0.656, 7.612, 16.806], [9.052, 5.688, 18.322], [6.565, 7.568, 22.573], [1.174, 3.825, 16.645], [1.016, 0.472, 16.846], [7.712, 9.322, 22.144], [3.673, 2.269, 18.372], [10.209, 0.588, 18.899], [9.896, 7.592, 18.844], [2.462, 5.82, 22.144], [6.239, 9.319, 20.758], [2.46, 2.321, 22.152], [8.999, 4.072, 22.521], [7.78, 3.904, 18.238], [1.308, 0.57, 22.576], [6.383, 7.461, 15.379], [10.191, 4.043, 18.983], [2.425, 0.604, 18.444], [2.572, 1.994, 16.266], [8.999, 0.57, 22.522], [4.651, 7.561, 18.989], [0.236, 5.543, 17.067], [6.006, 0.235, 17.141], [6.556, 0.57, 22.573], [5.179, 2.364, 16.984], [3.75, 0.573, 22.521], [1.311, 4.074, 22.579], [10.377, 7.573, 21.045], [9.046, 2.382, 18.48], [3.633, 5.859, 18.471], [10.376, 4.07, 21.053], [0.509, 0.458, 14.913], [8.966, 5.823, 20.561], [9.004, 7.574, 22.514], [3.719, 5.818, 20.561], [2.461, 9.325, 22.142], [3.717, 2.325, 20.566], [5.124, 4.066, 21.052], [2.498, 4.007, 18.11], [6.24, 5.816, 20.762], [8.917, 9.516, 18.455], [5.561, 0.507, 15.233], [9.146, 0.31, 12.74], [10.178, 8.388, 13.251], [6.743, 6.369, 11.39], [0.292, 10.206, 13.317], [7.08, 6.239, 17.729], [8.213, 4.13, 13.63], [4.187, 7.913, 15.044], [7.241, 4.125, 15.562], [10.357, 2.343, 16.886], [3.473, 5.756, 13.609], [7.268, 8.917, 17.401], [4.66, 3.497, 14.282]]}, "structure_after_r2SCAN": {"cell_angstrom": [10.5, 10.5, 28.0], "elements": "O O O O Si O Si O O O O O Si O O Si Si Si O Si Si O O O Si O Si O O Si O O O Si O O O O O Si Si O O Si O O O O O Si Si O O O O O O Si Si O Si O O O Si Si O O Si O O Si O Hf Hf O O O O O O O O O O O O Hf O O Hf Hf O O O Hf Hf O O Hf O Hf Hf O Hf Hf Hf Hf O O Hf O Hf O O O O O O O O O O Hf O O O O Hf Hf Hf Hf O O O O Hf O Hf O O Hf O O O Ti Ti O Pr Pr O O O O O", "tags": "01001111001000010100011011110001001000001110110010001011111100011010110121211222221112211222122211121112112111222212111121112122211212222221211111111111111", "positions_angstrom": [[7.958, 3.794, 7.782], [6.08, 8.71, 10.252], [5.118, 6.359, 5.482], [9.864, 5.05, 6.231], [2.868, 9.828, 9.6], [0.944, 2.868, 10.05], [4.546, 4.306, 10.28], [6.51, -0.06, 12.23], [9.252, 0.925, 7.933], [0.346, 1.408, 5.8], [7.879, 2.215, 12.367], [6.62, 9.999, 7.796], [1.799, 3.466, 8.744], [5.679, 4.941, 7.57], [5.818, 0.955, 5.622], [10.032, 6.788, 12.307], [1.825, 1.175, 6.478], [6.008, 8.976, 11.86], [1.164, 7.209, 6.688], [4.845, 2.131, 6.173], [5.746, 4.946, 5.938], [6.013, 3.662, 9.822], [7.983, 0.624, 10.218], [1.703, 10.051, 6.483], [1.065, 1.292, 10.578], [3.591, 0.728, 12.917], [1.728, 5.318, 13.908], [6.097, 4.919, 12.897], [5.318, 7.782, 7.811], [0.31, 5.913, 7.262], [3.46, 8.271, 6.137], [4.112, 3.644, 11.71], [8.858, 8.914, 8.962], [5.643, 9.071, 8.744], [2.724, 9.18, 11.068], [2.117, 8.838, 8.562], [7.311, 4.863, 5.473], [4.976, 3.59, 5.421], [1.847, 2.175, 7.766], [2.095, 8.552, 6.963], [9.137, 7.389, 9.501], [8.654, 6.607, 16.21], [0.034, 0.206, 9.944], [9.296, 1.217, 6.303], [8.658, 5.872, 12.365], [3.297, 3.978, 9.28], [4.357, 10.012, 9.062], [9.771, 6.56, 8.288], [7.772, 6.606, 9.926], [6.4, 3.652, 8.254], [5.002, 7.804, 6.211], [8.697, 2.614, 5.727], [10.15, 7.346, 10.776], [8.28, 0.032, 5.754], [1.016, 0.894, 12.146], [0.737, 5.684, 12.682], [5.072, 5.829, 10.636], [9.108, 0.006, 9.241], [7.898, 0.716, 11.85], [2.232, 9.1, 13.626], [6.719, 10.214, 6.158], [3.318, 1.574, 5.9], [5.481, 2.404, 7.683], [6.819, 7.69, 12.387], [7.05, 6.954, 16.368], [8.514, 4.124, 6.285], [2.457, 0.855, 9.867], [6.064, 8.851, 5.534], [4.592, 4.31, 13.1], [4.592, 8.783, 12.666], [1.253, 4.799, 7.995], [3.211, 9.709, 12.521], [5.92, 1.821, 20.524], [2.998, 8.625, 18.224], [7.385, 1.819, 21.917], [4.671, 0.112, 18.667], [4.602, 3.61, 18.709], [0.667, 5.322, 20.527], [0.668, 8.826, 20.524], [0.67, 1.825, 20.534], [8.643, 8.835, 20.326], [3.432, 7.075, 22.283], [4.24, 5.16, 16.519], [7.505, 0.317, 17.766], [9.796, 8.96, 16.669], [6.238, 3.567, 22.346], [3.395, 8.836, 20.328], [5.815, 3.877, 16.854], [4.315, 8.767, 16.8], [3.43, 3.573, 22.294], [4.808, 7.07, 20.817], [7.39, 5.318, 21.916], [1.613, 6.464, 15.066], [0.993, 7.074, 22.336], [8.646, 1.822, 20.335], [4.802, 0.072, 20.816], [3.911, 1.434, 14.723], [1.332, 3.888, 14.569], [1.853, 6.788, 17.996], [10.052, 0.075, 20.819], [1.741, 8.743, 16.521], [0.342, 7.134, 16.555], [8.726, 5.198, 18.072], [6.243, 7.07, 22.342], [0.898, 3.341, 16.456], [0.702, 0.0, 16.718], [7.39, 8.823, 21.913], [3.384, 1.798, 18.154], [9.902, 0.099, 18.672], [9.582, 7.096, 18.605], [2.14, 5.322, 21.913], [5.917, 8.821, 20.527], [2.138, 1.823, 21.921], [8.677, 3.574, 22.29], [7.414, 3.426, 18.162], [0.986, 0.072, 22.345], [6.067, 6.992, 15.147], [9.88, 3.565, 18.74], [2.136, 0.121, 18.26], [2.328, 1.584, 16.134], [8.677, 0.071, 22.291], [4.33, 7.063, 18.776], [-0.078, 5.059, 16.788], [5.711, -0.286, 16.953], [6.234, 0.072, 22.342], [4.908, 1.898, 16.757], [3.428, 0.075, 22.29], [0.989, 3.576, 22.348], [10.055, 7.075, 20.814], [8.7, 1.921, 18.251], [3.324, 5.36, 18.24], [10.054, 3.571, 20.822], [0.278, 0.138, 14.774], [8.644, 5.324, 20.33], [8.682, 7.076, 22.283], [3.397, 5.32, 20.33], [2.139, 8.826, 21.911], [3.395, 1.827, 20.335], [4.802, 3.568, 20.821], [2.167, 3.536, 17.955], [5.919, 5.318, 20.531], [8.613, 9.025, 18.218], [5.205, 0.002, 15.074], [9.073, -0.16, 12.525], [10.216, 8.037, 13.306], [6.782, 6.196, 11.405], [0.224, 9.924, 13.179], [6.772, 5.768, 17.512], [8.197, 3.955, 13.626], [3.866, 7.615, 14.824], [7.247, 3.679, 15.579], [10.064, 1.884, 16.7], [3.362, 5.402, 13.514], [6.961, 8.423, 17.185], [4.621, 3.219, 14.298]]}, "notes_on_the_results": {"known_limit": "Where our DFT code holds a lanthanide's 4f shell in the core, it uses pslibrary's PAW files with an added f projector. That projector was set by agreement with VASP, so a repeat in VASP isn't wholly independent. "}, "run_times": ["melt and quench of 2 cells with the learned potential PET-MAD, 64 runs (155 atoms): 2,982 to 7,378 s each on 4 vCPUs (AMD EPYC, Intel Xeon).", "r²SCAN relaxation in our DFT code, 128 runs (155 atoms): 131 to 1,157 s each on 16 vCPUs (AMD EPYC, Intel Xeon).", "HSE06 single point in our DFT code, 4 runs (155 atoms): 582 to 663 s each on 16 vCPUs (AMD EPYC)."]}